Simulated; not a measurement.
{"formula": "C28H22N2O18Sm2", "space_group": "P-1", "property": "point defect", "of": {"defect": "O vacancy", "site": ["O", "2i", 0.0178, 0.2132, 0.5733]}, "method": {"name": "r²SCAN+rVV10 supercell at one k-point, searched from several starting structures in PBEsol, corrected for its size, and set against HSE06's band edges", "program": "VASP 6.6.1, with our DFT code for the band edges and the permittivity, and pydefect 0.10.1 for the correction", "known_error": "Seven anion vacancies' levels were 0.6 eV from measured ones on average; formation energies were 0.5 eV off for Schottky and Frenkel pairs, nearly all in halides, and a like calculation of neutral oxygen vacancies was 0.8 eV off."}, "notes": ["Only the nearest neighbours are listed, so longer bonds may be left out.", "The remaining notes are on the crystal's structure and ground state.", "Sm is calculated as trivalent, with its 4f electrons held in the core, so their moment and levels are left out. Its PAW file is pslibrary's, regenerated with an added f projector that was set by agreement with VASP.", "Sm's empty 4f level may really lie below the conduction band, and narrow the gap.", "The gap in r²SCAN+rVV10 is usually too narrow, unless a real 4f level lies inside it."], "caution": "Some of these results are doubtful; see the notes after them.", "structure": {"cell": {"a": 7.218, "b": 8.42, "c": 11.875, "alpha": 74.45, "beta": 87.19, "gamma": 85.75}, "sites": [["N", "2i", 0.0102, 0.2074, 0.0659], ["H", "2i", 0.0885, 0.1143, 0.5622], ["H", "2i", 0.062, 0.1008, 0.3551], ["H", "2i", 0.1059, 0.3753, 0.8492], ["H", "2i", 0.0941, 0.305, 0.5313], ["H", "2i", 0.1387, 0.7251, 0.7969], ["H", "2i", 0.1827, 0.1319, 0.9399], ["H", "2i", 0.2072, 0.1582, 0.7176], ["H", "2i", 0.3635, 0.7515, 0.9133], ["H", "2i", 0.3937, 0.9537, 0.0837], ["H", "2i", 0.4152, 0.1343, 0.7429], ["H", "2i", 0.4283, 0.385, 0.9261], ["Sm", "2i", 0.3007, 0.6888, 0.496], ["C", "2i", 0.0217, 0.8007, 0.8186], ["C", "2i", 0.0424, 0.6273, 0.1324], ["C", "2i", 0.073, 0.4833, 0.3416], ["C", "2i", 0.0903, 0.1015, 0.2648], ["C", "2i", 0.1145, 0.7014, 0.0218], ["C", "2i", 0.1618, 0.1215, 0.0326], ["C", "2i", 0.1603, 0.5584, 0.2243], ["C", "2i", 0.2401, 0.9983, 0.235], ["C", "2i", 0.2774, 0.0229, 0.1128], ["C", "2i", 0.3058, 0.6946, -0.0004], ["C", "2i", 0.3535, 0.5572, 0.2048], ["C", "2i", 0.4066, 0.0429, 0.5148], ["C", "2i", 0.4228, 0.62, 0.0911], ["C", "2i", 0.4885, 0.4799, 0.3], ["O", "2i", 0.0178, 0.2132, 0.5733], ["O", "2i", 0.0844, 0.5714, 0.655], ["O", "2i", 0.164, 0.478, 0.4311], ["O", "2i", 0.2652, 0.9584, 0.5345], ["O", "2i", 0.2924, 0.1203, 0.7811], ["O", "2i", 0.335, 0.89, 0.3094], ["O", "2i", 0.4071, 0.1898, 0.517], ["O", "2i", 0.4284, 0.6546, 0.7011], ["O", "2i", 0.4819, 0.4464, 0.6218]], "relaxed_in": "r²SCAN+rVV10", "starting_structure": "a measured one from the Crystallography Open Database"}, "values": {"stable_charges": null, "transition_levels": null, "formation_energy_with_fermi_level_at_valence_band_top_eV": null, "formation_energy_with_fermi_level_in_mid_gap_eV": null}, "ground_state": {"method": "r²SCAN+rVV10", "program": "our DFT code", "energy_above_hull_meV_per_atom": 171, "magnetic_order_without_4f_moments": "none"}, "notes_on_the_results": {"notes": ["Charges from +2 to −2 were calculated, in a supercell of 144 atoms whose images lie 10.7 Å apart. There, at one mean-value k-point, away from Γ, VASP relaxed 15 defect structures with PBEsol, and then, with r²SCAN+rVV10, the best at each charge that the defect held. A relaxation stops, often at its first step in the second functional, once it is predicted to gain under 4 meV more in the first or 8 meV in the second, and that gain is counted. One that runs out of steps may have up to 50 meV left. The size correction (after Kumagai and Oba) uses a static permittivity of 4.2 to 5.8 by axis. Of three sites it is on the one that is lowest at a charge of 0, by 1.14 and 1.20 eV in PBEsol. Its other charges were started only there, and on another site its levels may differ. Of the nine sites that O has, only three were calculated.", "The band edges are HSE06's, by our DFT code, 4.1 eV apart. Aligned by the mean electrostatic potential, HSE06's valence-band top lies 0.39 eV below r²SCAN+rVV10's, and its conduction-band bottom 0.37 eV above r²SCAN+rVV10's, whose gap is 3.30 eV with the supercell's settings. The 4f electrons of Sm are held in the core, so any band edge, level or trapping that they would bring is left out. Unless it is said below, a deep level stays put while those edges move, so its depth changes by that edge's shift.", "The defect's levels aren't settled, since at a charge of +2 and −2 a run didn't finish or didn't settle.", "The study goes on without counting those runs of the defect, so none of the numbers below is settled. That leaves no calculated state at a charge of +2 and −2, though one there may be stable. It may lie far lower, so any formation energy below may be far too high, and any charge beyond those that were calculated is a guess. The states that are counted give no level in the gap.", "At a charge of 0, one H atom nearby moves 1.0 Å, into the empty site, and then has 1 H at 0.77 Å, while one other H atom moves 0.5 Å towards the site.", "Formation energy, not settled: 1.45 eV with the Fermi level in mid-gap (1.45 eV at the valence-band top and 1.45 eV at the conduction-band bottom), with a chemical potential, counted from the element at 0 K, of −2.36 eV for O, in equilibrium with elemental C, solid H₂O from the Materials Project, solid (NH₄)₄(CO₃)(HCO₃)₂·H₂O from the Materials Project and solid NH₄HCO₃ from the Materials Project. By these energies the crystal can't form from H₂, N₂ and O₂ at 1000 K and 1 bar (−0.71 eV for H, −1.03 eV for N and −1.10 eV for O), so, of the growths that its competing phases allow, the one that needs the least of those gases is taken, whether or not it is the best. These energies put the crystal 171 meV per atom above its competing phases of other formulas, so it is taken as level with them, which narrows the chemical potentials' range or fixes them.", "At a charge of +2 and −2 at least one starting structure didn't settle, or rearranged the whole cell, and is left out."]}, "run_times": {"this_property": ["Our DFT code, r²SCAN single point, 2 runs (72 atoms): 28 s (18 k-points) and 67 s (72 k-points) on 16 vCPUs (Intel Xeon).", "Our DFT code, r²SCAN single point with band energies, 4 runs (72 atoms): from 26 s (18 k-points, bands at 15 k-points) to 76 s (18 k-points, bands at 96 k-points) on 16 vCPUs (Intel Xeon), summing to 3.5 min.", "Our DFT code, HSE06 single point with band energies (72 atoms, 12 k-points, bands at 4 k-points): 6.2 min on 32 vCPUs (Intel Xeon).", "Our DFT code, r²SCAN DFPT Γ-point phonons, permittivity and Born charges with their ground state (72 atoms, 18 k-points, 144-point k-mesh for the field's response in a reduced basis): 4.4 h on 16 vCPUs (Intel Xeon).", "pydefect, finite-size charge corrections, 9 runs: 2 to 3 s each on 4 vCPUs, summing to 19 s.", "Its runs, timed or not, include those on the perfect crystal, and any on an element, but not those behind its hull of competing phases."]}}